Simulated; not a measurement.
{"formula": "Li2EuGeS4", "space_group": "I-42m", "property": "Raman spectrum", "method": {"name": "harmonic modes at Γ, from force constants by displacements in r²SCAN", "program": "The DFT code, with our own scripts for the modes and their symmetries", "known_error": "In our tests on 11 magnets with a gap, ten of them with a U, half of 62 measured Raman lines were met within 1.2%, and nine in ten within 3.8%."}, "notes": ["Only a few kinds of bond are examined in naming a mode's motion, so it may also stretch others.", "Scattering by magnons is left out.", "The remaining notes are on the crystal's structure and ground state.", "r²SCAN can make the volume of a compound of divalent Eu 5% too small.", "r²SCAN puts europium's filled 4f states too high, so the real gap may be much wider than r²SCAN's.", "r²SCAN can choose the wrong magnetic order, or give one to a crystal that really has none."], "caution": "The crystal's structure or ground state is in some doubt; see the notes after the results.", "structure": {"cell": {"a": 6.539, "c": 7.691}, "sites": [["Li", "4d", 0, 0.5, 0.25], ["Eu", "2a", 0, 0, 0], ["Ge", "2b", 0, 0, 0.5], ["S", "8i", 0.1973, 0.1973, 0.336]], "relaxed_in": "r²SCAN", "starting_structure": "a measured one from the Crystallography Open Database"}, "values": {"lines_allowed_by_symmetry": 14, "strongest_line_cm-1": null, "strongest_line_percent_of_area": null, "strongest_line_efficiency_1e-9_per_cm_per_sr": null, "total_efficiency_1e-9_per_cm_per_sr": null, "lines": [{"frequency_cm-1": 93, "symmetry": "E", "kinetic_energy_and_motion": "Eu 55%, S 25%, Ge 17%"}, {"frequency_cm-1": 100, "symmetry": "B2", "kinetic_energy_and_motion": "Eu 57%, Ge 21%, S 20%; stretches Eu–S"}, {"frequency_cm-1": 155, "symmetry": "E", "kinetic_energy_and_motion": "S 91%; turns GeS₄ groups"}, {"frequency_cm-1": 189, "symmetry": "A1", "kinetic_energy_and_motion": "S 100%; bends GeS₄ groups"}, {"frequency_cm-1": 191, "symmetry": "E", "kinetic_energy_and_motion": "S 58%, Ge 31%; bends GeS₄ groups"}, {"frequency_cm-1": 202, "symmetry": "B2", "kinetic_energy_and_motion": "Li 69%, S 29%"}, {"frequency_cm-1": 219, "symmetry": "B1", "kinetic_energy_and_motion": "S 73%, Li 27%; bends GeS₄ groups"}, {"frequency_cm-1": 223, "symmetry": "B2", "kinetic_energy_and_motion": "S 43%, Ge 31%, Li 25%; bends GeS₄ groups"}, {"frequency_cm-1": 260, "symmetry": "B1", "kinetic_energy_and_motion": "Li 73%, S 27%"}, {"frequency_cm-1": 357, "symmetry": "A1", "kinetic_energy_and_motion": "S 100%; stretches Ge–S symmetrically"}, {"frequency_cm-1": 366, "symmetry": "E", "kinetic_energy_and_motion": "Li 97%"}, {"frequency_cm-1": 381, "symmetry": "E", "kinetic_energy_and_motion": "Li 75%, S 21%"}, {"frequency_cm-1": 391, "symmetry": "B2", "kinetic_energy_and_motion": "S 72%, Ge 27%; stretches Ge–S antisymmetrically"}, {"frequency_cm-1": 396, "symmetry": "E", "kinetic_energy_and_motion": "S 67%, Ge 25%; stretches Ge–S antisymmetrically"}], "optical_modes_by_where_symmetry_allows_them": {"Raman": "2A1 + 2B1", "Raman and infrared": "4B2 + 6E", "neither Raman nor infrared": "A2"}}, "ground_state": {"method": "r²SCAN", "program": "dft", "energy_above_hull_meV_per_atom": 0, "magnetic_order": "antiferromagnetic", "kind_of_order_is_decided_in_this_method": false}, "notes_on_the_results": {"notes": ["The lines' areas aren't calculated. The DFT code gives a magnet's only in a GGA, and in PBEsol without a U this one has no gap, or almost none.", "A separate calculation of its harmonic spectrum, by frozen waves, found no imaginary mode at its own wavevectors.", "The remaining notes are on the crystal's structure and ground state.", "The magnetic order is undecided, since the lowest states are too close to rank with confidence."]}, "run_times": {"this_property": ["r²SCAN finite-difference Γ-point phonons with their ground state (16 atoms, 108 k-points, spin-polarised): 3.7 min on 16 vCPUs (AMD EPYC).", "PBEsol single point (16 atoms, 36 k-points, spin-polarised): 18 s on 4 vCPUs (Intel Xeon).", "Together these used 60 vCPU-minutes."]}}